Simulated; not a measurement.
{"formula": "C12H18Br4", "space_group": "Cc", "property": "band gap", "method": {"name": "HSE06, without phonons or spin–orbit coupling, but for the values that name the coupling", "program": "dft", "known_error": "In our tests on crystals of molecules or rare-gas atoms, HSE06's gap was 2 to 4.6 eV narrower than our G₀W₀'s and 3.8 narrower than one measured band gap, though 0.3 above one edge of absorption."}, "notes": ["Coordinates of k are in the reciprocal axes of the conventional cell."], "structure": {"cell": {"a": 6.545, "b": 31.113, "c": 7.548, "beta": 108.2}, "sites": [["C", "4a", 0, 0.0491, 0], ["C", "4a", 0.0085, 0.0815, 0.685], ["C", "4a", 0.1967, 0.1051, 0.2447], ["C", "4a", 0.2086, 0.1086, 0.7373], ["C", "4a", 0.2106, 0.0658, 0.1306], ["C", "4a", 0.2081, 0.1514, 0.7276], ["C", "4a", 0.3346, 0.1904, 0.0943], ["C", "4a", 0.3914, 0.2121, 0.9366], ["C", "4a", 0.3915, 0.4221, 0.3332], ["C", "4a", 0.4026, 0.1796, 0.7861], ["C", "4a", 0.4097, 0.1286, 0.3313], ["C", "4a", 0.4786, 0.1535, 0.1872], ["H", "4a", 0.0342, 0.3948, 0.899], ["H", "4a", 0.021, 0.017, 0.9513], ["H", "4a", 0.0443, 0.2709, 0.4905], ["H", "4a", 0.0487, 0.34, 0.3345], ["H", "4a", 0.0436, 0.0492, 0.6457], ["H", "4a", 0.0539, 0.1681, 0.6786], ["H", "4a", 0.0766, 0.1268, 0.1556], ["H", "4a", 0.1312, 0.0956, 0.3552], ["H", "4a", 0.1702, 0.1782, 0.043], ["H", "4a", 0.2333, 0.4362, 0.2646], ["H", "4a", 0.2682, 0.2361, 0.8747], ["H", "4a", 0.3184, 0.0707, 0.0474], ["H", "4a", 0.3629, 0.0918, 0.784], ["H", "4a", 0.3642, 0.3899, 0.3804], ["H", "4a", 0.3941, 0.1505, 0.4391], ["H", "4a", 0.3921, 0.4044, 0.0615], ["H", "4a", 0.4161, 0.1984, 0.6675], ["H", "4a", 0.4901, 0.132, 0.0766], ["Br", "4a", 0.2785, 0.3263, 0.7948], ["Br", "4a", 0.2901, 0.46, 0.6397], ["Br", "4a", 0.3119, 0.2344, 0.2777], ["Br", "4a", 0.3645, 0.02, 0.3069]], "relaxed_in": "r²SCAN+rVV10", "starting_structure": "a measured one from the Crystallography Open Database"}, "values": {"band_gap_eV": 5.36, "gap_type": "indirect, but nearly direct", "valence_top_at": "zone-boundary point k = (0.5, 0.5, −0.5)", "conduction_bottom_at": "zone-boundary point k = (0, 1, 0.5)", "least_direct_gap_eV": 5.37, "least_direct_gap_at": "zone-boundary point k = (0, 1, 0.5)", "band_gap_with_spin_orbit_eV": 5.34}, "ground_state": {"method": "r²SCAN+rVV10", "program": "dft", "energy_above_hull_meV_per_atom": 88, "band_gap_eV": 4.4, "magnetic_order": "none"}, "notes_on_the_results": {"notes": ["The gap with spin–orbit coupling is HSE06's, less the 0.02 eV that the coupling takes from the gap in r²SCAN on this structure."]}, "run_times": {"this_property": ["HSE06 single point with band energies (68 atoms, 9 k-points, bands at 5 k-points): 42 s on 32 vCPUs (Intel Xeon).", "r²SCAN single point, 2 runs (68 atoms): 12 s (15 k-points) and 27 s (60 k-points) on 16 vCPUs (AMD EPYC).", "r²SCAN single point with band energies, 2 runs (68 atoms, 15 k-points): 17 s (bands at 13 k-points) and 29 s (bands at 35 k-points) on 16 vCPUs (AMD EPYC).", "r²SCAN+SOC single point with band energies (68 atoms, 15 k-points, with a search for the band edges over many further k-points): 86 s on 16 vCPUs (AMD EPYC).", "Together these used 68 vCPU-minutes.", "Of these, the runs added for a study of the band edges with spin–orbit coupling (methods run: r²SCAN, r²SCAN+SOC) used 46 vCPU-minutes.", "A calculation may also rest on runs that weren't added for it."]}}